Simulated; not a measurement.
{"formula": "TlBr", "space_group": "Pm-3m", "property": "the electronic permittivity and Born charges in a chosen functional, on the same structure", "method": {"name": "the electrons' response, starting from the crystal as relaxed in r²SCAN+rVV10", "program": "our DFT code", "settings": {"functional": "pbesol"}, "run_in": "PBEsol", "as_run": ["Our DFT code calculated the response to a field by perturbation theory in PBEsol, on the structure from r²SCAN+rVV10."], "by_quantity": ["birefringence: PBEsol, on the structure from r²SCAN+rVV10, of the electrons alone, at long wavelengths; in size", "electronic permittivity: PBEsol, on the structure from r²SCAN+rVV10", "refractive index: PBEsol, on the structure from r²SCAN+rVV10, of the electrons alone, at long wavelengths"], "in_general": "Perturbation theory in the chosen functional, with no U, gives the electrons' response to a uniform field, with local fields and exchange and correlation. The structure and magnetic order stay the ground state's, so a difference between functionals is the electrons' alone. Against about 20 crystals' measurements, the mean permittivity in PBEsol was typically 10% high, in r²SCAN 4% high and in HSE06 2% off, more at narrow gaps. Our DFT code, or in a repeat VASP, gives the permittivity and the Born charges, and our own scripts impose the crystal's symmetry and the charges' sum rule, and take square roots for the indices."}, "notes": ["Our DFT code calculated the response to a field by perturbation theory in PBEsol, on the structure from r²SCAN+rVV10."], "structure": {"cell": {"a": 3.946}, "sites": [["Tl", "1a", 0, 0, 0], ["Br", "1b", 0.5, 0.5, 0.5]], "relaxed_in": "r²SCAN+rVV10", "starting_structure": "a measured one from the Crystallography Open Database"}, "values": {"electronic_permittivity_in_PBEsol": 6.44, "refractive_index_in_PBEsol": 2.537, "birefringence_in_PBEsol": 0}, "notes_on_the_results": {"notes": ["Electronic permittivity ε∞, with the ions held: 6.44. Well below the gap and above the vibrations, the mean gives a refractive index of 2.537.", "Born charges in e, as means over directions: Tl +2.15, Br −2.15."]}, "run_times": {"this_calculation": ["Our DFT code, PBEsol single point (2 atoms, 256 k-points): 1 s on 4 vCPUs (Intel Xeon).", "Our DFT code, PBEsol DFPT permittivity and Born charges with their ground state (2 atoms, 256 k-points, 256-point k-mesh for the field's response in a reduced basis): 8 s on 4 vCPUs (Intel Xeon).", "Together these used 36 vCPU-seconds."]}}